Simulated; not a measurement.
{"material": "amorphous La₃₉Al₃₅Hf₂₆ oxynitride with 50% N", "family": "amorphous high-κ oxides", "design": {"base": "Hf", "second": "Al", "second_percent": 35, "third": "La", "third_percent": 39, "fourth": null, "fourth_percent": 0, "nitrogen": 50}, "nominal_atomic_percent": {"Al": 15.19, "Hf": 11.28, "La": 16.93, "N": 28.3, "O": 28.3}, "method": "One cell of this glass, which learned potentials quenched from the melt and DFT then relaxed. One cell's values scatter about the glass's. Springs kept the hot anions from pairing. So fast a quench leaves more disorder than a real glass has, and the composition may really crystallise or unmix. VASP then calculated the cells in r²SCAN+rVV10 at one k-point, without spin. A cell counts as relaxed if no force is over 0.15 eV/Å. A learned potential proposes how the ions follow a strain or a field, and directions in which it slides are pinned. That can leave one cell's modulus a fifth too high. The moduli are Voigt's averages, an upper bound. Neighbours are counted within 1.32 times the cation's usual distance to its three nearest anions, and their means are over the cations. The mean bond length averages each kind of bond's median. The formation energy is from the elements' crystals and molecules, whose runs had their own cutoff and k-meshes, with no correction. The electrons' responses are plain r²SCAN's. The spectrum is of independent electrons on a finer mesh, with the empty bands raised by HSE06's shift. Tauc's line is fitted where α is 30,000 to 200,000 per cm, and no gap is given where it ends well below the cells' lowest transitions. The index is at 633 nm, from ε∞ in a finite field, with that spectrum's dispersion.", "check_against_measurements": {"summary": "Against measurements on dense films and bulk glasses of oxides and oxynitrides, this method's mean error, and its root-mean-square error in a change, were: density 1% low and 5% (45 cases); Young's modulus 18% low and 21% (29 cases); index 1% high and 3% (34 cases); dielectric constant κ 3% low and 37% (76 cases); Tauc gap 13% low and 23% (31 cases, and 1 with no value). Over amorphous materials of all sorts, they were 1% high and 2% for 50 bond lengths, and 1% high and 13% for 53 coordination numbers. No formation energy or thermal conductivity was compared.", "properties": {"density": {"bar": "met", "least_change_taken_as_resolved": "12%"}, "Young's modulus": {"bar": "missed, with an error in a change of 21% (23% among films), against a bar of 11% and 64% for predicting no change", "least_change_taken_as_resolved": "26%"}, "refractive index": {"bar": "missed, with an error in a change of 4.1% among films, against a bar of 3.5% and 19% for predicting no change", "least_change_taken_as_resolved": "7%"}, "dielectric constant κ": {"bar": "missed, with an error in a change of 37% (45% among films), against a bar of 15% and 90% for predicting no change", "least_change_taken_as_resolved": "57%"}, "Tauc gap": {"bar": "missed, with an error in a change of 23%, against a bar of 9% and 39% for predicting no change", "least_change_taken_as_resolved": "26%"}, "mean bond length": {"bar": "missed, with an error in a change of 2.7% among films, against a bar of 2% and 22% for predicting no change", "least_change_taken_as_resolved": "4%"}, "mean coordination number": {"bar": "missed, with an error in a change of 13% (15% among films), against a bar of 10% and 69% for predicting no change", "least_change_taken_as_resolved": "17%"}}}, "known_limit": "In the comparison with measurements, five of nine films with much La or Zr had a calculated κ of 1.6 to 1.8 times the measured one, though two of LaLuO₃ had a third too little. So a rise in κ that comes from adding either may not be real.", "atoms_in_the_cell": {"Al": 15, "Hf": 11, "La": 17, "N": 28, "O": 28}, "density_g_per_cm3": 6.312, "youngs_modulus_gpa": 109.206, "mean_coordination": 5.279, "mean_bond_length_angstrom": 2.248, "formation_energy_ev_per_atom": -2.469, "static_dielectric_constant": 22.281, "refractive_index": 2.273, "tauc_gap_ev": 3.352, "bulk_modulus_gpa": 100.385, "shear_modulus_gpa": 41.407, "electronic_dielectric_constant": 4.873, "hse06_gap_between_levels_at_gamma_ev": 3.015, "failures": [], "structure_from_the_learned_potential": {"cubic_cell_side_angstrom": 11.372, "positions_angstrom": {"Al": [[10.685, 7.829, 8.641], [11.037, 10.236, 10.403], [4.929, 4.661, 3.842], [10.869, 8.162, 3.698], [8.28, 8.416, 4.913], [9.168, 10.6, 8.768], [1.475, 0.515, 1.089], [5.511, 6.687, 2.428], [3.198, 4.526, 2.071], [10.272, 2.51, 0.365], [4.733, 4.74, 7.216], [10.53, 10.043, 6.318], [1.796, 7.591, 10.276], [7.016, 10.882, 6.431], [3.214, 0.267, 10.077]], "Hf": [[4.078, 1.332, 2.085], [0.985, 8.913, 1.491], [9.24, 5.068, 9.92], [2.094, 3.464, 5.839], [9.221, 1.397, 4.885], [7.536, 4.979, 4.693], [6.413, 10.188, 3.428], [4.157, 1.519, 7.919], [0.411, 2.468, 2.951], [1.95, 5.722, 7.977], [1.882, 8.918, 7.757]], "La": [[5.071, 7.398, 5.567], [6.834, 0.365, 10.966], [4.932, 9.574, 8.365], [7.671, 2.898, 8.03], [9.39, 10.832, 1.884], [0.871, 1.169, 7.795], [10.548, 5.064, 6.086], [8.093, 7.98, 0.211], [4.533, 9.233, 0.851], [7.359, 3.663, 1.138], [2.049, 6.895, 4.524], [4.612, 6.157, 10.203], [10.908, 5.613, 1.742], [1.859, 3.641, 10.54], [5.413, 1.884, 5.046], [2.417, 10.901, 4.594], [7.801, 7.05, 7.703]], "N": [[6.794, 10.429, 1.475], [4.657, 0.035, 3.517], [11.197, 6.393, 3.982], [2.943, 1.626, 6.217], [1.196, 9.016, 3.487], [2.786, 10.525, 8.646], [7.441, 0.356, 4.783], [2.497, 7.938, 0.557], [8.306, 6.662, 5.401], [3.1, 5.329, 6.17], [10.254, 1.032, 3.262], [3.078, 7.588, 8.879], [5.453, 3.011, 7.534], [1.964, 1.095, 2.785], [8.843, 4.836, 7.888], [9.258, 7.122, 9.588], [3.892, 5.995, 3.086], [5.725, 4.781, 5.497], [0.478, 7.118, 7.315], [6.595, 5.206, 2.902], [1.037, 3.898, 7.523], [0.492, 8.788, 9.667], [3.194, 0.068, 0.511], [0.22, 10.615, 0.702], [6.885, 9.086, 6.014], [2.605, 1.813, 9.3], [0.355, 3.25, 4.797], [4.112, 3.166, 3.199]], "O": [[5.591, 6.307, 7.811], [5.407, 8.329, 3.246], [1.45, 4.228, 2.018], [5.857, 7.093, 0.774], [0.858, 10.308, 6.485], [8.835, 1.509, 0.358], [10.005, 0.367, 6.396], [10.477, 8.153, 1.842], [10.66, 0.118, 9.174], [7.565, 3.89, 10.192], [3.722, 4.558, 0.394], [5.784, 1.909, 1.014], [6.024, 9.015, 10.277], [10.61, 3.72, 10.497], [9.729, 9.235, 7.73], [1.243, 5.892, 10.045], [10.054, 3.472, 1.877], [3.633, 4.709, 8.8], [5.364, 0.125, 6.787], [8.149, 8.999, 3.266], [0.551, 1.949, 0.571], [8.506, 3.268, 5.3], [7.737, 11.31, 8.081], [4.977, 0.358, 9.548], [9.997, 9.049, 4.99], [3.211, 8.698, 6.077], [8.761, 5.692, 0.54], [9.136, 10.023, 10.501]]}}, "structure_relaxed_by_dft": {"cubic_cell_side_angstrom": 11.358, "positions_angstrom": {"Al": [[10.672, 7.825, 8.666], [10.99, 10.24, 10.416], [4.948, 4.65, 3.836], [10.889, 8.172, 3.688], [8.26, 8.394, 4.871], [9.158, 10.598, 8.733], [1.457, 0.541, 1.111], [5.485, 6.678, 2.422], [3.222, 4.49, 2.075], [10.266, 2.537, 0.401], [4.727, 4.737, 7.205], [10.506, 10.013, 6.298], [1.804, 7.589, 10.291], [7.016, 10.857, 6.396], [3.204, 0.243, 10.075]], "Hf": [[4.079, 1.327, 2.079], [1.012, 8.956, 1.49], [9.198, 5.069, 9.9], [2.09, 3.461, 5.849], [9.223, 1.379, 4.903], [7.538, 4.963, 4.712], [6.376, 10.157, 3.389], [4.17, 1.489, 7.919], [0.407, 2.505, 2.973], [1.966, 5.731, 7.985], [1.864, 8.912, 7.75]], "La": [[5.066, 7.363, 5.537], [6.866, 0.392, 10.948], [4.918, 9.51, 8.306], [7.647, 2.877, 8.036], [9.38, 10.806, 1.938], [0.896, 1.129, 7.804], [10.561, 5.109, 6.095], [8.042, 7.99, 0.23], [4.541, 9.205, 0.743], [7.314, 3.708, 1.129], [2.075, 6.896, 4.455], [4.65, 6.137, 10.182], [10.909, 5.635, 1.686], [1.881, 3.635, 10.528], [5.478, 1.912, 5.043], [2.453, 10.92, 4.633], [7.785, 7.092, 7.699]], "N": [[6.728, 10.349, 1.405], [4.669, 0.054, 3.519], [11.232, 6.4, 3.947], [2.92, 1.615, 6.242], [1.217, 9.049, 3.486], [2.782, 10.533, 8.601], [7.463, 0.315, 4.73], [2.493, 7.904, 0.597], [8.306, 6.651, 5.388], [3.09, 5.337, 6.169], [10.252, 1.032, 3.265], [3.083, 7.594, 8.888], [5.442, 3.001, 7.495], [1.981, 1.131, 2.794], [8.815, 4.819, 7.857], [9.236, 7.115, 9.583], [3.897, 5.954, 3.077], [5.706, 4.789, 5.496], [0.46, 7.106, 7.33], [6.597, 5.23, 2.929], [1.043, 3.901, 7.538], [0.491, 8.791, 9.69], [3.155, 0.017, 0.525], [0.173, 10.652, 0.728], [6.869, 9.064, 5.976], [2.626, 1.806, 9.309], [0.332, 3.248, 4.838], [4.148, 3.143, 3.207]], "O": [[5.577, 6.328, 7.783], [5.334, 8.33, 3.212], [1.471, 4.236, 2.043], [5.845, 7.048, 0.774], [0.848, 10.27, 6.477], [8.811, 1.56, 0.378], [9.984, 0.344, 6.422], [10.494, 8.186, 1.845], [10.642, 0.124, 9.172], [7.473, 3.964, 10.163], [3.754, 4.497, 0.399], [5.78, 1.907, 0.993], [6.048, 8.784, 10.147], [10.579, 3.755, 10.524], [9.724, 9.217, 7.72], [1.265, 5.893, 10.059], [10.064, 3.498, 1.915], [3.647, 4.692, 8.782], [5.374, 0.134, 6.753], [8.102, 8.944, 3.212], [0.558, 1.981, 0.592], [8.352, 3.174, 5.291], [7.712, 11.287, 8.056], [4.979, 0.299, 9.56], [9.967, 9.062, 4.938], [3.229, 8.7, 6.117], [8.738, 5.691, 0.544], [9.094, 10.029, 10.47]]}}, "run_times": ["melt and quench on the learned potential PET-MAD-S 1.6 (with VASP's single points, to correct its pressure), 6 runs (99 to 104 atoms): 5,980 to 8,807 s each on 4 vCPUs (AMD EPYC).", "r²SCAN+rVV10 relaxation in VASP, 6 runs (99 to 104 atoms): 341 to 3,956 s each on 16 vCPUs (AMD EPYC).", "r²SCAN response to a field in VASP, 4 runs (99 atoms): 1,277 to 3,489 s each on 16 vCPUs (AMD EPYC, Intel Xeon).", "r²SCAN response to a field in VASP (again, by damped steps, as the Born charges had missed their sum rule) (99 atoms): 2,570 s on 16 vCPUs (Intel Xeon).", "r²SCAN+rVV10 force constants in VASP, 4 runs (99 atoms): 501 to 1,259 s each on 16 vCPUs (AMD EPYC, Intel Xeon).", "r²SCAN+rVV10 elastic constants in VASP, 6 runs (99 to 104 atoms): 834 to 2,186 s each on 16 vCPUs (AMD EPYC, Intel Xeon).", "HSE06 levels in VASP, 4 runs (99 atoms): 334 to 456 s each on 16 vCPUs (AMD EPYC, Intel Xeon).", "r²SCAN optical spectrum in VASP, 4 runs (99 atoms): 825 to 1,096 s each on 16 vCPUs (AMD EPYC, Intel Xeon)."]}